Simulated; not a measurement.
{"formula": "Cu3Al", "space_group": "Pm-3n", "property": "electric field gradients and quadrupole couplings", "method": {"name": "r²SCAN", "program": "dft", "known_error": "In our tests on 74 crystals, 83 quadrupole couplings of various elements lay typically 10% from the measured ones, and within 25% four times in five, though small ones can be far off."}, "notes": ["The gradients are for atoms at rest. Vzz is the tensor's principal value of largest size. A coupling is the size of eQVzz/h, for the isotope's tabulated quadrupole moment Q (Stone, IAEA, INDC(NDS)-0833, 2021)."], "structure": {"cell": {"a": 4.608}, "sites": [["Cu", "6c", 0.25, 0, 0.5], ["Al", "2a", 0, 0, 0]], "relaxed_in": "r²SCAN", "starting_structure": "a calculated one from the Alexandria database"}, "values": {"sites": {"Cu": {"Vzz_1e21_V_per_m2": -5.62, "asymmetry": 0.0, "Vzz_axis": "along ⟨100⟩ (towards a neighbouring Cu)", "isotope": "63Cu", "quadrupole_coupling_size_MHz": 29.9, "highest_NQR_line_MHz": 14.9}, "Al": {"Vzz_1e21_V_per_m2": 0.0}}}, "ground_state": {"method": "r²SCAN", "program": "dft", "energy_above_hull_meV_per_atom": 51, "magnetic_order": "none"}, "notes_on_the_results": {"notes": ["Among the atoms of Cu, Vzz lies along 3 different directions.", "By Löwdin's projections, Cu's d orbitals hold 9.74 electrons, and dxy + dx²−y² − (dxz + dyz)/2 − dz² is −0.01, with z along the axis of Vzz. These counts move charge from anions to cations, so they compare only between sites with like neighbours, and to about 0.03 electron. A positive imbalance makes Vzz more positive, but uneven p orbitals, which aren't counted, often outweigh it.", "The remaining notes are on the crystal's structure and ground state.", "The crystal lies 51 meV per atom above another structure of this formula, one from the Materials Project in space group Pmmn."]}, "run_times": {"this_property": ["r²SCAN single point with electric field gradients, 2 runs (8 atoms): 12 s (2,048 k-points) and 20 s (4,394 k-points) on 4 vCPUs (AMD EPYC).", "r²SCAN single point (8 atoms, 11×11×11 k-mesh): 11 s on 4 vCPUs (AMD EPYC).", "Together these used 2.9 vCPU-minutes."]}}